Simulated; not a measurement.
{"formula": "C10H6CaN4O4", "space_group": "I4_1/amd", "property": "Seebeck coefficient against doping and temperature", "of": {"carriers": "holes"}, "method": {"name": "Boltzmann equation at a constant relaxation time, on r²SCAN's bands with spin–orbit coupling and without rVV10", "program": "The DFT code and BoltzTraP2 26.3.1", "known_error": "In our only tests with gaps over 1 eV in r²SCAN, on three oxides and TiCoSb, whose gaps reach 2.2 eV, it fell short of all 14 measured coefficients, typically by a third. Our checks add no k-points between the lines that a note describes, so a value can occasionally be off by several times what they show, above all where many bands cross near an edge, as in a supercell."}, "notes": ["Each mass is that of one parabolic band with as many holes and the same conductivity or Seebeck coefficient.", "The values without an axis are for grains of all orientations side by side.", "While one sign of carrier conducts, the coefficient depends on how the relaxation time changes with energy, and not on its length. The second set of values has scattering in proportion to the density of states, which in doped crystals missed measurements by more, nearly always falling short, and sometimes had the wrong sign.", "Doping only moves the Fermi level in the static crystal's bands, which is crude at 10²¹ per cm³. Phonon drag and polarons are left out, and whether the crystal can be so doped or so heated isn't calculated.", "The remaining notes are on the crystal's structure and ground state.", "The gap in r²SCAN+rVV10 is typically 20 to 30% too narrow, by our tests."], "caution": "Some of these results are doubtful; see the notes after them.", "structure": {"origin_choice": 2, "cell": {"a": 6.495, "c": 25.402}, "sites": [["Ca", "4a", 0, 0.75, 0.125], ["C", "8e", 0, 0.25, 0.1081], ["C", "8e", 0, 0.25, 0.168], ["C", "8e", 0, 0.25, 0.2727], ["C", "16h", 0, 0.0676, 0.2444], ["O", "16h", 0, 0.0782, 0.0857], ["N", "16h", 0, 0.0668, 0.1917], ["H", "8e", 0, 0.25, 0.3153], ["H", "16h", 0, 0.0802, 0.7358]], "relaxed_in": "r²SCAN+rVV10", "starting_structure": "a measured one from the Crystallography Open Database"}, "values": {"net_doping_per_cm3": [1e+18, 1e+19, 1e+20, 1e+21], "seebeck_coefficient_microvolt_per_K": {"300 K": [761, 562, 363, 160], "600 K": [796, 597, 399, 196], "900 K": [817, 619, 420, 219]}, "seebeck_coefficient_with_scattering_by_density_of_states_microvolt_per_K": {"300 K": [781, 582, 383, 173], "600 K": [793, 594, 395, 188], "900 K": [806, 608, 409, 205]}, "seebeck_coefficient_by_axis_microvolt_per_K": {"a": {"300 K": [759, 561, 362, 158], "600 K": [793, 594, 395, 193], "900 K": [811, 612, 414, 212]}, "c": {"300 K": [824, 625, 426, 223], "600 K": [866, 668, 469, 266], "900 K": [913, 714, 516, 317]}}, "conductivity_over_relaxation_time_1e18_per_ohm_m_s": {"300 K": [0.0037, 0.037, 0.37, 3.6], "600 K": [0.0032, 0.032, 0.31, 3.0], "900 K": [0.0025, 0.025, 0.25, 2.4]}, "conductivity_over_relaxation_time_by_axis_1e18_per_ohm_m_s": {"a": {"300 K": [0.0054, 0.054, 0.54, 5.2], "600 K": [0.0045, 0.045, 0.45, 4.3], "900 K": [0.0036, 0.036, 0.35, 3.3]}, "c": {"300 K": [0.00028, 0.0028, 0.028, 0.32], "600 K": [0.0004, 0.004, 0.041, 0.43], "900 K": [0.00047, 0.0048, 0.048, 0.49]}}, "fermi_level_below_the_valence_band_top_eV": {"300 K": [-0.19, -0.13, -0.06, 0.01], "600 K": [-0.4, -0.28, -0.16, -0.03], "900 K": [-0.63, -0.45, -0.27, -0.08]}, "conductivity_mass_in_electron_masses": {"300 K": [7.7, 7.7, 7.7, 7.9], "600 K": [8.9, 8.9, 9.0, 9.4], "900 K": [11, 11, 11, 12]}, "seebeck_mass_in_electron_masses": {"300 K": [7.9, 7.9, 7.8, 6.7], "600 K": [5.2, 5.2, 5.1, 4.6], "900 K": [4.1, 4.1, 4.1, 3.8]}, "highest_power_factor_over_relaxation_time_1e10_W_per_m_K2_s": {"300 K": 9.3, "600 K": 12, "900 K": 11}, "doping_at_that_power_factor_per_cm3": {"300 K": 8e+20, "600 K": 1e+21, "900 K": 1e+21}, "seebeck_coefficient_at_that_power_factor_microvolt_per_K": {"300 K": 184, "600 K": 196, "900 K": 219}, "gap_of_these_bands_eV": 3.36}, "ground_state": {"method": "r²SCAN+rVV10", "program": "dft", "energy_above_hull_meV_per_atom": 218, "magnetic_order": "none"}, "notes_on_the_results": {"notes": ["The holes are so heavy that they may hop rather than move in bands, which the calculation assumes.", "The bands have a gap of 3.36 eV, against a gap of 3.37 eV without spin–orbit coupling.", "The sums count the calculated bands' states within 1.2 eV of the band edges, with BoltzTraP2's limit on the Fermi function's argument (fd._FD_XMAX) set to 60. For the second set, our script finds the mean squared velocity at each energy in bins of 0.005 meV, on up to eight randomly shifted k-meshes.", "BoltzTraP2 interpolated the bands from 178 k-points that symmetry leaves distinct, and misses further points near the edges by about 2 meV. The crystal's lattice planes lie up to 12.7 Å apart, so each k-point near a band edge was put on a line of 16 across the zone, at right angles to those planes. As a check, the sums were repeated with lines of half as many, and with a Fourier series that is smoother from one line to the next, each time with other random shifts. That changes the given tables of Seebeck coefficients and conductivities by 4% or less, with a coefficient's size taken as at least 86 μV/K and at most 500.", "The highest power factor is sought among the dopings of 10¹⁷ to 10²¹ per cm³ that give the coefficient the carriers' own sign, and leave the Fermi level within 0.5 eV of the gap. At 600 and 900 K it is still rising at one of those limits."]}, "run_times": {"this_property": ["r²SCAN single point (50 atoms, 25 k-points): 14 s on 4 vCPUs (AMD EPYC).", "r²SCAN single point (50 atoms, 64 k-points): 9 s on 16 vCPUs (AMD EPYC).", "r²SCAN single point with band energies, 2 runs (50 atoms, 25 k-points): 14 s (bands at 27 k-points) and 17 s (bands at 17 k-points) on 16 vCPUs (AMD EPYC).", "r²SCAN+SOC single point with band energies, 2 runs (50 atoms, 25 k-points): 15 s (bands at 12 k-points) and 83 s (bands at 61 k-points) on 16 vCPUs.", "r²SCAN+SOC single point with band energies (50 atoms, 25 k-points, bands at 135 k-points): 3.4 min on 16 vCPUs (Intel Xeon).", "BoltzTraP2, band interpolation and Boltzmann transport, 3 runs (50 atoms, 26 bands): from 10 s (100 irreducible k-points) to 16 s (178 irreducible k-points) on 4 vCPUs (AMD EPYC), summing to 41 s.", "Together these used 95 vCPU-minutes."]}}